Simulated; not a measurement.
{"formula": "SrMnGe", "space_group": "P4/nmm", "property": "effective masses", "method": {"name": "r²SCAN without spin–orbit coupling or phonons, as the bare bands' conductivity masses, averaged over each edge's carriers at 300 K", "program": "The DFT code and BoltzTraP2 26.3.1", "known_error": "We have no test on magnets, whose masses depend strongly on the functional."}, "notes": ["A carrier's mass is the harmonic mean over directions.", "The distance to the next band is the least at one k-point, among the states within 0.1 eV of the edge.", "Spin–orbit coupling splits a degenerate valence top, and can make the holes' density-of-states mass lighter.", "The moments are held in their order, which a real crystal may have lost at 300 K. Another order, even of nearly the same energy, can halve or double a heavy mass.", "The remaining notes are on the crystal's structure and ground state.", "r²SCAN can choose the wrong magnetic order, or give one to a crystal that really has none."], "caution": "Some of these results are doubtful; see the notes after them.", "structure": {"origin_choice": 2, "cell": {"a": 4.398, "c": 7.476}, "sites": [["Sr", "2c", 0.25, 0.25, 0.3294], ["Mn", "2a", 0.75, 0.25, 0], ["Ge", "2c", 0.25, 0.25, 0.7983]], "relaxed_in": "r²SCAN", "starting_structure": "a calculated one from the Materials Project"}, "values": {"electron_mass_mₑ": 0.47, "electron_masses_by_direction_mₑ": {"in the ab plane": 0.34, "along c": 1.8}, "electron_density_of_states_mass_mₑ": 0.54, "effective_density_of_conduction_states_at_300_K_per_cm3": 1e+19, "distance_to_the_next_conduction_band_of_its_spin_eV": 0.0, "hole_mass_mₑ": 0.36, "hole_masses_by_direction_mₑ": {"in the ab plane": 0.24, "along c": 16}, "hole_density_of_states_mass_mₑ": 1.3, "effective_density_of_valence_states_at_300_K_per_cm3": 3.7e+19, "distance_to_the_next_valence_band_of_its_spin_eV": 0.0}, "ground_state": {"method": "r²SCAN", "program": "dft", "energy_above_hull_meV_per_atom": 0, "magnetic_order": "antiferromagnetic"}, "notes_on_the_results": {"notes": ["Two bands of one spin meet at the valence top.", "The gap of these bands, 0.11 eV, is well under HSE06's, 0.29, so a light band's mass is probably too light.", "The real crystal may be a metal, without these band edges.", "The magnetic cell is twice as large as the crystal's primitive cell. That folds the bands, so the next band can be the same one, brought from another wavevector.", "The remaining notes are on the crystal's structure and ground state.", "Calculated moments can open a gap as narrow as this crystal's in one that is really a metal, as r²SCAN's do in TaSe₂, though a real gap may also be wider."]}, "run_times": {"this_property": ["r²SCAN single point with band energies, 6 runs (12 atoms, 144 k-points, spin-polarised): from 12 s (bands at 30 k-points) to 53 s (bands at 320 k-points) on 16 vCPUs, summing to 3.0 min.", "BoltzTraP2, band interpolation and Boltzmann transport (12 atoms, 16 bands, 483 irreducible k-points): 14 s on 4 vCPUs (AMD EPYC).", "Together these used 49 vCPU-minutes."]}}